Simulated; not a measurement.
{"property": "adsorption energy", "adsorbate": "SiH(NMe2)3", "adsorbate_name": "tris(dimethylamino)silane", "adsorbate_formula": "C6H19N3Si", "surface": "a free monolayer of h-BN", "series": ["Adsorption of SiH(NMe2)3 on layered materials, changing the material"], "definition": "The energy of the slab with one adsorbate, less those of the relaxed clean slab and the free adsorbate, so that a negative one means binding. It has no zero-point, thermal or spin–orbit term.", "method": "Plane-wave PAW DFT, with a dipole correction and Gaussian smearing of 0.01 eV, extrapolated to none. r²SCAN+rVV10 relaxed the slabs at a cutoff of 570 eV with the Γ point. rev-vdW-DF2, RPBE-D3, HSE06-D3 and ωB97M-V are self-consistent single points on those structures, at 510 eV (570 for ωB97M-V). D3 is the dftd3 library's, with zero damping for RPBE and Becke–Johnson damping for HSE06. The free adsorbate is in a box, at Γ, relaxed from a conformer that the learned potential OrbMol chose. The DFT code's cutoffs are the middle of a smooth edge, and its single points have its search for lower electronic states. The slab's runs have no spin, and that with the adsorbate was tested for a magnetic state.", "slab": "The sheet has the bulk crystal's lattice, and one atom is held so that it can't drift. Its cell has 25 B and 25 N, and one adsorbate on one side, which is 0.74 per nm².", "search": "The learned potential PET-MAD with D3 and another learned potential proposed poses from 240 starts and 48 further moves. DFT took a few steps in 10 trials, and went on to relax 4. The search was for the whole molecule, and didn't look for its reactions, whose products may lie much lower. Starts were put in contact, so a barrier may lie between the gas and a structure here.", "known_errors": "Against 9 measured energies of hydrocarbons, N₂ and CO on graphite or graphene, r²SCAN+rVV10 passed our check. It missed them by 0.01 eV on average (3% of their mean), and changes between like cases by 0.02 eV (7%). The other methods' errors in the energies were 6% in rev-vdW-DF2 and 6% in RPBE-D3. None of those adsorbates had Si, so this case counts as unchecked. In 76 adsorptions of molecules on silicon and, less often, its oxide and nitride, mostly weak ones, the mean differences from our values corrected to CCSD(T) were 8% (0.05 eV) for r²SCAN+rVV10, 10% for rev-vdW-DF2, 12% for ωB97M-V, 15% for RPBE-D3 and 17% for HSE06-D3. In 70 random cases, two searches that were at least as thorough as this one differed by over 0.05 eV in five (by up to 1.2 eV, or about 50%), and in a sixth only one of them found a minimum with the molecule whole. So a lower structure is missed in a few per cent or more. In 25 cases, 1.3 to 2 times the area moved the energy by 0.02 eV on average (1%), and 0.19 at most. In 27 cases on nine crystalline faces, a slab half as thick again moved it by 0.01 eV on average (1%) and 0.08 at most, but on rutile TiO₂(110) the thickness moved it by up to 0.3 eV (12%).", "adsorption_energy_eV": {"r²SCAN+rVV10": -0.55, "rev-vdW-DF2": -0.52, "RPBE-D3": -0.54, "HSE06-D3": -0.58, "ωB97M-V": -0.66}, "agreement": "The 5 functionals agree on the sign. They span 0.14 eV, or 25% of r²SCAN+rVV10's value.", "log10_of_the_desorption_rate_per_s": {"about": "Only an estimate, which takes the binding energy for the barrier. Its prefactor of 1e16 per second is assumed, and could be off by two or three powers of ten. Each 0.1 eV of error in the energy is about another, and r²SCAN+rVV10 mostly binds too strongly, so the true rate is probably higher, and may lie outside the range. A reaction may come first.", "150 °C": {"r²SCAN+rVV10": 9, "range_over_the_functionals": [8, 10]}, "300 °C": {"r²SCAN+rVV10": 11, "range_over_the_functionals": [10, 11]}}, "in_r²SCAN+rVV10": {"geometry": {"about": "A bond here is a distance within 0.4 Å of the sum of two covalent radii, or 0.3 Å with H.", "binding": "No atom of it is within bonding distance of the surface, and it has no ordinary hydrogen bond.", "pair_that_comes_nearest_to_a_bond_ang": {"adsorbate H to surface B": 2.71}, "height_of_its_lowest_C_over_the_outermost_B_and_N_ang": 3.2, "largest_move_in_the_slab_but_for_H_ang": {"N": 0.07}, "shortest_distance_to_its_periodic_images_ang": 6.03}, "parts_of_the_energy_eV": {"straining_the_slab": 0.0, "straining_the_adsorbate": 0.02, "between_its_periodic_images_without_the_slab": -0.01, "joining_the_two_in_those_shapes": -0.56}, "rVV10's_term_within_the_whole_eV": -0.4, "bader_charges_e": {"net_on_the_adsorbate's_atoms": -0.01}, "dipole_of_the_free_adsorbate_debye": 0.69, "shift_of_the_vacuum_level_on_adsorption_eV": 0.11, "structure": {"about": "In Å, from the slab's nearest atom, with z along the outward normal.", "cell_ang": [[12.503, 0.0, 0.0], [-6.251, 10.828, 0.0], [0.0, 0.0, 21.0]], "adsorbate": ["Si -2.14 1.08 4.84", "H -2.01 0.80 6.30", "C -4.62 2.06 5.49", "N -3.81 1.34 4.54", "C -4.40 1.29 3.22", "H -4.78 3.11 5.20", "H -4.14 2.06 6.48", "H -5.61 1.59 5.60", "H -3.74 0.77 2.53", "H -4.60 2.29 2.81", "H -5.36 0.76 3.24", "C -2.42 -1.44 3.74", "N -1.67 -0.20 3.80", "C -0.26 -0.42 3.51", "H -3.47 -1.26 3.98", "H -2.04 -2.20 4.44", "H -2.37 -1.87 2.73", "H 0.24 -1.05 4.27", "H 0.27 0.54 3.47", "H -0.14 -0.91 2.55", "C -1.12 3.11 3.31", "N -1.12 2.44 4.59", "C 0.03 2.75 5.40", "H -2.02 2.86 2.74", "H -0.25 2.84 2.69", "H -1.10 4.21 3.43", "H 0.08 3.83 5.61", "H -0.03 2.23 6.36", "H 0.97 2.46 4.92"], "nearest_atoms_of_the_slab": ["B 0.00 0.00 0.00", "N -1.25 -0.72 -0.01", "N -2.50 -2.89 0.02", "N 1.25 -0.72 0.01", "B -3.75 2.16 -0.01", "N -2.50 1.44 -0.02", "B -2.50 0.00 0.00", "N -5.00 1.44 -0.02", "B -5.00 0.00 0.00", "N -3.75 -0.72 0.01", "B -1.25 2.17 -0.01", "B -1.25 -2.17 0.01", "N -1.25 3.61 -0.01", "N 0.00 1.44 0.00", "B -3.75 -2.17 0.02", "B 0.00 4.33 0.01", "B 1.25 2.16 0.02", "B 1.25 -2.17 0.02", "B -2.50 4.33 0.00", "N 1.25 3.61 0.03", "N 0.00 -2.89 0.03", "N -3.75 3.61 0.01", "B -6.25 2.16 0.01", "B -5.00 4.33 0.02", "N -6.25 3.61 0.03", "B -2.50 -4.33 0.04", "N -6.25 -0.72 0.02", "B 2.50 0.00 0.02"]}}, "orbital_levels_from_the_vacuum_eV": {"about": "A thin slab's edges differ from a thick crystal's, and may be those of either face. An empty level within 1.2 eV of the vacuum is left out.", "r²SCAN+rVV10": {"clean_slab_over_the_whole_zone": {"highest_filled": -6.03}, "free_adsorbate": {"highest_filled": -4.91}, "clean_slab_on_the_mesh": {"highest_filled": -6.44}, "with_the_adsorbate_on_the_mesh": {"highest_filled": -5.04, "shares_of_those_on_the_adsorbate": [1.0]}}, "HSE06": {"clean_slab_over_the_whole_zone": {"highest_filled": -6.57}, "free_adsorbate": {"highest_filled": -5.6}, "clean_slab_on_the_mesh": {"highest_filled": -7.0}, "with_the_adsorbate_on_the_mesh": {"highest_filled": -5.71, "shares_of_those_on_the_adsorbate": [1.0]}}}, "runs_below": "They are those on the slab with its adsorbate, and any that ran out of memory. The references' had like inputs, and are left out with their warnings. The first steps were stopped after six on purpose, which the DFT code can call a failure.", "run_times": ["relaxations with a learned potential, and not DFT (79 atoms): 41 s on one shared H100.", "search for poses with the learned potential PET-MAD-S 1.6.0 and D3 (79 atoms): 1,254 s on 16 vCPUs (AMD EPYC).", "r²SCAN+rVV10 first steps from several poses in the DFT code, 3 runs (79 atoms): 96 to 198 s each on 8 vCPUs (AMD EPYC).", "r²SCAN+rVV10 relaxation, 2 runs (79 atoms): 58 to 90 s each on 8 vCPUs (AMD EPYC).", "r²SCAN+rVV10 single point, 2 runs (79 atoms): 97 s each on 8 vCPUs (AMD EPYC, Intel Xeon).", "rev-vdW-DF2 and RPBE single points (79 atoms): 32 s on 8 vCPUs (AMD EPYC).", "HSE06 single point (79 atoms): 111 s on 8 vCPUs (AMD EPYC).", "ωB97M-V single point (79 atoms): 450 s on 8 vCPUs (Intel Xeon)."]}